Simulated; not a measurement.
{"step": "CH3NCHC(CH2)OH* → CH3NCHC(CH2)O* + H*", "face": "NiSi(010)", "about": "Part of a network of reactions for the thermal atomic layer deposition of NiSi on itself. The slab was cut from the crystal at rev-vdW-DF2's lattice (a = 5.156, b = 3.364, c = 5.600 Å), and is 6.7 Å thick, with its lowest 40% of atoms held and Ni and Si outermost. In rev-vdW-DF2 its surface energy is 16% above that of the lowest face that was tried, (111), at chemical potentials midway between those of the film's equilibria with its two neighbouring solids. In rev-vdW-DF2's tests of this slab with Cl, CO and an adatom, a finer k-mesh than the energies' moved an energy of adsorption by up to 0.01 eV (0.9%), a wider cell (where the site was the same) by 0.05 eV (3.9%), and more held layers by 0.03 eV (2.3%), where the percentages are of those energies' mean size. Large adsorbates in the wide cell also shift the top atoms sideways, by up to 0.5 Å, which those tests don't cover. ", "method": "Plane-wave PAW DFT in our DFT code. rev-vdW-DF2 made the structures and vibrations, from starts that learned potentials proposed, and r²SCAN+rVV10, optB88-vdW and RPBE are single points on those structures. optB88-vdW is close kin to rev-vdW-DF2, so their agreement shows little, and RPBE has no dispersion, so it binds large fragments too weakly. A star marks what is adsorbed. Each fragment is alone in its cell on a clean face, where a film that grows is crowded and rough. Energies are electronic, with no zero-point energy unless they say so. The slab is Ni40Si40, with its lowest 32 atoms held, in a cell of 1.16 nm² by 22.5 Å, with a dipole correction. Its k-mesh is 2×2 shifted for structures and 3×3 shifted for energies, which are extrapolated from a Gaussian smearing of 0.2 eV. Each energy had a search for lower electronic states. rev-vdW-DF2's also tested for a magnet, and the other methods have spin only where it found one. Wavenumbers are with the slab held still, so by the reduced mass the stretch of a bond to one of its atoms is too low, by up to about half where that atom is much the lighter. Reactants and products are each at their lowest found, and apart, from runs that aren't among those timed here. Free molecules and solids were relaxed in rev-vdW-DF2 too, in cells and meshes of their own, and each method has one cutoff for them and the slab. Atoms count as bonded within 1.22 times the sum of their covalent radii plus 0.1 Å, and hollows of different stacking aren't told apart.", "search": "The learned potential PET-MAD began 18 scans and 40 guesses with the bonds half made, and refined the lowest, which it also tried at 24 other places. Another learned potential climbed from 32 copies of the lowest tops. DFT tried 2 of the lowest paths, and a lower one may exist. Moves between sites and conformers are taken to be faster than the step. One calculator jumped between all these structures, which is the likely cause of any warning on its trajectory's energy.", "known_errors": ["Against 15 barriers of small molecules on Ru, Rh, Ir and NiAl, derived from measurements (three are those of functionals that match molecular beams, one of them RPBE), the mean absolute error was 0.41 eV (46% of the mean size) in rev-vdW-DF2, 0.50 (55%) in r²SCAN+rVV10, 0.35 (39%) in optB88-vdW and 0.16 (18%) in RPBE. On average rev-vdW-DF2 put the 7 from the gas 0.56 eV (77%) too low, the 5 splittings on the surface 0.29 eV (31%) too low and the 3 recombinations 0.28 eV (22%) too high. In rev-vdW-DF2, 29 differences between them of over 0.2 eV (0.87 on average) were 58% off, and 86% had the right sign. So rev-vdW-DF2 missed our pass mark (0.2 eV and 25%, with differences under 50% off and 85% right in sign). RPBE met it. Trends between faces are barely tested. No measured case had a halogen, a precursor or a large ligand, or was on Mo or a silicide.", "A random 162 steps were searched again on PET-MAD alone, about three times as hard and from another seed. In rev-vdW-DF2 its top was over 0.1 eV lower (about 14% of a typical barrier) in 24, and that much higher in 11. Only 10 of the lower ones were converged saddles that lead to the products, and those were at most 0.5 eV lower.", "As a test of the program alone, VASP made r²SCAN+rVV10 single points on the same structures for 1099 steps of smaller fragments without spin. Its barriers differed from our DFT code's by a mean 0.004 eV (0.6% of their mean size), and by at most 0.03."], "outcome": "The top is a saddle that was converged on DFT's forces, with a negative curvature along its mode. DFT relaxations from its two sides gave the structures before and after it. Those could stop at 0.05 eV/Å, so either may be a shelf and no true minimum.", "top_above_the_reactants_eV": {"rev-vdW-DF2": 0.31, "r²SCAN+rVV10": 0.32, "optB88-vdW": 0.32, "RPBE": 0.37, "range": "0.06 eV, 18% of their mean size (0.01 eV without RPBE)"}, "top_above_the_free_molecule_eV": {"rev-vdW-DF2": -2.41, "r²SCAN+rVV10": -2.91, "optB88-vdW": -2.36, "RPBE": -0.86, "range": "2.05 eV, 96% of their mean size (0.55 eV without RPBE)", "signs": "agree"}, "reaction_energy_eV": {"rev-vdW-DF2": -0.87, "r²SCAN+rVV10": -1.02, "optB88-vdW": -0.91, "RPBE": -0.78, "range": "0.24 eV, 27% of their mean size (0.15 eV without RPBE)", "signs": "agree"}, "rates": {"about": "By transition-state theory, at kT/h over the highest in free energy of the top and the two sides, with no tunnelling, diffusion or count of equivalent paths. Where two fragments meet, a constant is per site, and is to be multiplied by both coverages. The adsorbate's atoms vibrate harmonically on a rigid slab, with imaginary modes and those under 50 cm⁻¹ raised to that, which understates the entropy of what is loosely bound.", "°C": [200, 300, 400], "forward": {"rev-vdW-DF2_zero_point_change_to_the_top_eV": -0.18, "rev-vdW-DF2_prefactor_over_the_top_at_300_°C_per_s": "8.5e+12", "log10_rate_constant_per_s": {"rev-vdW-DF2": [11.5, 11.8, 12.1], "r²SCAN+rVV10": [11.4, 11.8, 12.0], "optB88-vdW": [11.4, 11.7, 12.0], "RPBE": [10.9, 11.3, 11.6], "range": [0.6, 0.5, 0.5], "range_without_RPBE": [0.1, 0.1, 0.1]}}, "backward": {"rev-vdW-DF2_zero_point_change_to_the_top_eV": -0.07, "rev-vdW-DF2_prefactor_over_the_top_at_300_°C_per_s": "7.5e+12", "log10_rate_constant_per_s": {"rev-vdW-DF2": [1.1, 3.2, 4.7], "r²SCAN+rVV10": [-0.7, 1.7, 3.4], "optB88-vdW": [0.5, 2.7, 4.2], "RPBE": [1.4, 3.4, 4.8], "range": [2.1, 1.7, 1.4], "range_without_RPBE": [1.8, 1.5, 1.3]}}, "from_the_gas": {"about": "Of an ideal gas that is trapped at every collision, and then either leaves or takes this step, on 15 sites a nm².", "collisions_per_site_and_s_at_10_Pa": [8800.0, 8000.0, 7300.0], "log10_chance_per_collision": {"rev-vdW-DF2": [0.0, 0.0, 0.0], "r²SCAN+rVV10": [0.0, 0.0, 0.0], "optB88-vdW": [0.0, 0.0, 0.0], "RPBE": [0.0, 0.0, 0.0], "range": [0.0, 0.0, 0.0], "range_without_RPBE": [0.0, 0.0, 0.0]}}}, "in_rev-vdW-DF2": {"apart": {"CH3NCHC(CH2)OH*": "C to 1 Si (×2); N to 1 Si", "CH3NCHC(CH2)O*": "C to 1 Ni; C to 1 Ni and 1 Si; O to 1 Si; C to 1 Si; N to 1 Si", "H*": "H to 1 Si"}, "along_the_path": {"before": {"eV_against_the_top_on_the_structures_mesh": -0.18, "parting_O5–H6_Å": 1.0, "bonded": "C to 1 Si (×2); N to 1 Si"}, "top": {"eV_against_the_top_on_the_structures_mesh": 0.0, "parting_O5–H6_Å": 1.29, "bonded": "C to 1 Si (×2); H to 1 Ni; N to 1 Si"}, "after": {"eV_against_the_top_on_the_structures_mesh": -0.22, "parting_O5–H6_Å": 1.95, "bonded": "C to 1 Si (×2); H to 2 Ni; N to 1 Si"}}, "at_the_top": {"bonds_to_the_slab_Å": {"C1–Si(s)": [2.02], "H6–Ni(s)": [1.7], "C7–Si(s)": [2.01], "N9–Si(s)": [1.76]}, "own_bonds_Å": {"C1–C4": 1.46, "C4–O5": 1.29, "C4–C7": 1.48, "C7–N9": 1.44, "N9–C10": 1.46}, "bader_charge_e": -1.67, "bader_charges_e": {"C1": -0.52, "C4": 0.7, "O5": -1.07, "C7": -0.15, "N9": -1.39, "C10": 0.34}, "work_function_eV": {"clean": 5.01, "with_it": 4.3}, "d_band_centre_of_the_bonded_atoms_when_clean_eV": -1.77, "largest_move_of_a_slab_atom_Å": 0.33, "wavenumbers_cm-1": "923i 67 132 160 170 194 247 268 326 376 401 462 566 637 705 761 790 821 928 980 985 1000 1033 1088 1122 1172 1206 1301 1400 1402 1421 1444 1450 2895 2916 2943 2964 3002 3035", "structure_Å": "C1 0.00 0.00 1.90; H2 -1.07 0.23 1.98; H3 0.60 0.59 2.61; C4 0.32 -1.42 1.96; O5 1.57 -1.76 1.98; H6 2.22 -0.94 1.22; C7 -0.68 -2.48 1.70; H8 -1.53 -2.41 2.40; N9 -0.17 -3.83 1.59; C10 -0.02 -4.56 2.85; H11 0.35 -5.57 2.64; H12 0.69 -4.06 3.53; H13 -1.00 -4.66 3.35; Si(s) 0.65 0.61 0.08; Ni(s) 2.83 -0.22 -0.19; Si(s) -1.57 -1.95 -0.03; Si(s) 0.59 -4.31 0.08"}}, "notes": ["No barrier was sought between the gas and its adsorbed state."], "run_times": ["a search for a fragment's poses with the learned potential PET-MAD (93 atoms): 1,047 s on 16 vCPUs (AMD EPYC).", "a search for a step's saddles with the learned potential PET-MAD (93 atoms): 1,178 s on 16 vCPUs (AMD EPYC).", "rev-vdW-DF2 search for a saddle and its ends in our DFT code, with the learned potential PET-MAD choosing the steps (93 atoms): 407 s on 16 vCPUs (AMD EPYC).", "rev-vdW-DF2 relaxation of a slab in our DFT code (80 atoms): 40 s on 16 vCPUs (Intel Xeon).", "rev-vdW-DF2 single point on a slab in our DFT code, with a search for lower electronic states, 3 runs (80 to 93 atoms): 25 to 288 s each on 16 vCPUs (AMD EPYC, Intel Xeon).", "r²SCAN+rVV10 single point on a slab in our DFT code, with a search for lower electronic states, 2 runs (80 to 93 atoms): 243 to 278 s each on 16 vCPUs (Intel Xeon).", "optB88-vdW single point on a slab in our DFT code, with a search for lower electronic states, 2 runs (80 to 93 atoms): 48 to 56 s each on 16 vCPUs (AMD EPYC, Intel Xeon).", "RPBE single point on a slab in our DFT code, with a search for lower electronic states, 2 runs (80 to 93 atoms): 28 to 33 s each on 16 vCPUs (AMD EPYC).", "searches for saddles and their ends with a learned potential, and not DFT (93 atoms): 13 s on one shared H100.", "rev-vdW-DF2 force constants of an adsorbate by finite differences in our DFT code, 3 runs (93 atoms): 394 to 1,452 s each on 16 vCPUs (AMD EPYC, Intel Xeon)."]}